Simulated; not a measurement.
{"formula": "Pr2SnS5", "space_group": "Pbam", "property": "elastic stiffness", "method": {"name": "r²SCAN, from the stresses under strains of about 1% with the atoms relaxed, at 0 K", "program": "our DFT code", "known_error": "In our tests of r²SCAN on semiconductors and insulators without moments, the bulk modulus was typically 6% from the measured one (167 crystals), and the shear modulus 4%, mostly too high (57)."}, "notes": ["The constants are the independent ones, in Voigt's notation, with x along a and y in the plane of a and b.", "The first three moduli are a polycrystal's, as Hill's means of Reuss's and Voigt's bounds, and they give the sound speeds and the Debye temperature. The hydrostatic bulk modulus is a single crystal's, in the limit of zero pressure. The minimum conductivity is Cahill's estimate of what vibrations alone would carry in the same solid fully disordered, at high temperature, and isn't the crystal's.", "An elastically stable crystal can still have unstable vibrations.", "With 4f held in the core, any softening from those electrons' order or their response to a strain is left out. In our tests on 19 such crystals of trivalent lanthanides, eight of them elements, the bulk modulus was typically 4% from the measured one.", "The values leave out spin–orbit coupling.", "The remaining notes are on the crystal's structure and ground state.", "Pr is calculated as trivalent, with its 4f electrons held in the core, so their moment and levels are left out. Its PAW file is pslibrary's, regenerated with an added f projector that was set by agreement with VASP.", "The ground state's values with spin–orbit coupling are our DFT code's without it, plus the changes that VASP finds in r²SCAN, since our DFT code can't add it with our PAW files that hold 4f electrons in the core."], "caution": "The crystal's structure or ground state is in some doubt; see the notes after the results.", "structure": {"cell": {"a": 7.935, "b": 11.381, "c": 3.97}, "sites": [["Pr", "4g", 0.0603, 0.3293, 0], ["Sn", "2b", 0, 0, 0.5], ["S", "2d", 0, 0.5, 0.5], ["S", "4g", 0.1811, 0.0776, 0], ["S", "4h", 0.1532, 0.8017, 0.5]], "relaxed_in": "r²SCAN", "starting_structure": "a measured one from the Crystallography Open Database"}, "values": {"bulk_modulus_GPa": 74.1, "shear_modulus_GPa": 34.4, "young_modulus_GPa": 89.3, "poisson_ratio": 0.3, "elastically_stable": true, "elastic_constants_GPa": {"C11": 113, "C12": 37.8, "C13": 60.5, "C22": 95.5, "C23": 72.6, "C33": 153, "C44": 56.6, "C55": 49.8, "C66": 18.7}, "density_g_per_cm3": 5.19, "hydrostatic_bulk_modulus_GPa": 70.2, "bulk_modulus_bounds_GPa": [70.2, 78.1], "shear_modulus_bounds_GPa": [31.1, 37.7], "universal_anisotropy_index": 1.2, "bulk_over_shear_modulus": 2.16, "young_moduli_along_x_y_z_GPa": [87.3, 60.0, 87.1], "linear_compressibilities_along_x_y_z_per_TPa": [6.03, 7.71, 0.5], "longitudinal_sound_speed_km_per_s": 4.81, "transverse_sound_speed_km_per_s": 2.57, "mean_sound_speed_km_per_s": 2.87, "debye_temperature_K": 303, "minimum_lattice_thermal_conductivity_W_per_m_K": 0.7}, "measured": ["Measured: density 5.382 g/cm³ (orthorhombic, from X-ray cell)."], "ground_state": {"method": "r²SCAN", "program": "our DFT code", "energy_above_hull_meV_per_atom": 0, "magnetic_order_without_4f_moments": "none"}, "notes_on_the_results": {"notes": ["The remaining notes are on the crystal's structure and ground state.", "The ground state's band edges weren't searched for again with spin–orbit coupling, so its gap with that may be too wide.", "In r²SCAN, a gap as narrow as this crystal's is often half the real one, or less."]}, "run_times": {"this_property": ["Our DFT code, r²SCAN relaxation in a fixed cell for the elastic constants, 7 runs (16 atoms, 918 k-points): from 82 s (3 steps) to 4.3 min (6 steps) on 16 vCPUs (AMD EPYC), summing to 23 min.", "Our DFT code, r²SCAN single point for the elastic constants (16 atoms, 918 k-points): 25 s on 16 vCPUs (AMD EPYC).", "Together these used 6.3 vCPU-hours."]}}